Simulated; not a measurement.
{"property": "XPS core-level shifts at a defect", "host": "zircon, ZrSiO₄", "formula": "ZrSiO4", "space_group": "I4_1/amd", "defect": "La on a site of Zr next to P on a site of Si", "symbol": "La_Zr–P_Si(0)", "charge": 0, "series": ["Core-level shifts of P in zircon, ZrSiO₄", "Core-level shifts of the host's atoms around a guest on a site of Zr next to P on a site of Si in zircon, ZrSiO₄"], "method": "Every value is calculated by DFT, and not measured, in the plane-wave PAW program VASP 6.6.1. The cell has 180 sites, on a lattice from r²SCAN in our DFT code, with one mean-value k-point, a cutoff of 410 eV and the PAW files La, O, P_GW, Si_GW and Zr_sv. The start is the lowest state of this charge in an earlier search of many sites, shapes and spins, in r²SCAN and HSE06. Its relaxation is in the meta-GGA r²SCAN, as a closed shell. That state's bonds, charges and core levels are used to choose at most three atoms, within 5.5 Å of the defect. On that structure, r²SCAN, the screened hybrid HSE06 and the GGA PBEsol give each one's binding energy as the difference of two total energies (ΔSCF), without and with a whole core hole. Its electron leaves the cell, the valence electrons relax, and the atoms and the other core electrons are held. The hole has no spin, and there is no spin–orbit coupling. Such an energy holds a constant of the PAW file, so only its shift is given, from a reference in the same supercell. Our own code aligns each cell with the perfect one by its far atoms' core levels, and takes out the potential of a charged defect's images, as Kumagai and Oba's point charges (Phys. Rev. B 89, 195205) in the crystal's calculated static permittivity. Bader charges are from critic2, with the smooth valence density summed in the whole density's basins, so they can differ from all-electron ones. The warm-ups start from neutral atoms' density, which in a charged cell draws a harmless warning from VASP's mixer (BRMIX).", "definitions": "A positive shift is to a higher binding energy. It's that between two peaks of one sample, with one Fermi level, in the limit of few defects. A defect that moves the Fermi level also moves all the peaks together, which isn't counted. A charged defect's own potential is counted, with no screening by free carriers or by a nearby defect of the other sign. The initial-state part is from the Kohn–Sham core level in the ground state, and the screening part is the rest, which is negative where the electrons screen the hole better than at the reference. The final state is the one that an SCF with a closed shell reached, and there are no satellites, widths or intensities. Few atoms lie beside a dilute defect, so a shift doesn't show that its peak could be seen. A small v is a vacancy.", "lab_check": "This method missed its lab check, whose mark was a mean miss of 25%. On 36 shifts of a host's atom with one or two known bonds changed, r²SCAN's mean miss was 0.63 eV, or 56% of the measured shifts' mean size (59% in HSE06 and 52% in PBEsol). Of the 34 that were measured at 0.3 eV or more, it gave 33 the right sign and 1 almost no shift, but it gave the smaller shift of Si–H in silicon the wrong sign. All are lines of O, C, Si, Ge or As, so no metal's line was checked, and none was measured at a lone defect in a bulk crystal. They are of the same bond at a surface, at an interface or in a film, where its strain, screening and charge differ. Our shift was too large in 13 of the 14 where our defect was charged (mostly O–H), and too small in 15 of the 22 where it was neutral. On 6 shifts between two forms of a guest, mostly in heavily doped or implanted samples, r²SCAN's mean miss was 2.55 eV (89%), with every sign right. Most of that miss is from two shifts in SiO₂ between forms of opposite charge, which it made about 2.5 times too large.", "known_error": "In our tests in r²SCAN, a cell about twice as large moved 35 shifts at 16 charged defects by a mean 0.02 eV (1.5% of their mean size) and at most 0.08, and 12 shifts at 6 neutral ones by a mean 0.04 eV (6%) and at most 0.15, at a deep defect in silicon. A cutoff of 600 eV with harder PAW files for the light elements moved 20 shifts by a mean 0.01 eV (0.7%). Like atoms' core levels in the perfect cells differ by up to 0.04 eV, and mostly by under 0.01, so a shift of under 0.1 eV means little. Searching 61 defects again, with three times the random moves, found a lower state at 7 of their 183 stable charges (4%).", "notes": ["La's own line isn't given, as charge that falls into its 4f shell splits that line.", "In our tests on a few gas molecules, the frozen core of this PAW file for P made P 2p shifts about 8% larger than all-electron ΔSCF's in PySCF."], "lines": [{"line": "P 2p", "atom": "P2", "which": "the defect's own P", "neighbours_in_r²SCAN": "4 O at 1.53 to 1.55 Å", "Bader_charge_in_r²SCAN_e": 3.76, "against": "the line of P_Si(+1) in the same crystal", "shift_eV": {"r²SCAN": -0.44, "HSE06": -0.45, "PBEsol": -0.43}, "agreement_between_methods": "The three methods agree on the sign. They span 0.02 eV, or 5% of their mean size.", "parts_in_r²SCAN_eV": {"initial_state": -0.46, "screening": 0.02}, "alignment_and_images_included_in_r²SCAN_eV": -0.2, "reference_sites_in_r²SCAN": [{"neighbours": "4 O at 1.54 Å", "Bader_charge_e": 3.75}]}, {"line": "O 1s", "atom": "O4", "which": "the O whose bonds the defect changes most, or one of several such, which is on or near a site of its own, 1.5 Å from the nearest part of the defect", "neighbours_in_r²SCAN": "1 P at 1.53 Å, 1 Zr at 2.26 Å and 1 La at 2.51 Å", "Bader_charge_in_r²SCAN_e": -1.5, "against": "the line of O in the perfect crystal", "shift_eV": {"r²SCAN": 0.87, "HSE06": 0.87, "PBEsol": 0.8}, "agreement_between_methods": "The three methods agree on the sign. They span 0.07 eV, or 8% of their mean size.", "parts_in_r²SCAN_eV": {"initial_state": 0.6, "screening": 0.27}, "alignment_and_images_included_in_r²SCAN_eV": 0.06, "reference_sites_in_r²SCAN": [{"neighbours": "1 Si at 1.62 Å and 2 Zr at 2.13 to 2.28 Å", "Bader_charge_e": -1.48}]}, {"line": "O 1s", "atom": "O6", "which": "of the O at and around the defect, the one with the largest initial-state shift, which is on or near a site of its own, 1.5 Å from the nearest part of the defect", "neighbours_in_r²SCAN": "1 P at 1.55 Å and 2 Zr at 2.22 to 2.31 Å", "Bader_charge_in_r²SCAN_e": -1.49, "against": "the line of O in the perfect crystal", "shift_eV": {"r²SCAN": 1.06, "HSE06": 1.08, "PBEsol": 0.99}, "agreement_between_methods": "The three methods agree on the sign. They span 0.09 eV, or 9% of their mean size.", "parts_in_r²SCAN_eV": {"initial_state": 0.85, "screening": 0.21}, "alignment_and_images_included_in_r²SCAN_eV": 0.06, "reference_sites_in_r²SCAN": [{"neighbours": "1 Si at 1.62 Å and 2 Zr at 2.13 to 2.28 Å", "Bader_charge_e": -1.48}]}], "structure_in_r²SCAN": {"shape": "One La lies on an 8-fold site of Zr, with 8 O at 2.32 to 2.51 Å. One P lies on a 4-fold site of Si, with 4 O at 1.53 to 1.55 Å. Those two atoms are 3.09 Å apart.", "largest_force_eV_per_Å": 0.01, "triplet_above_the_closed_shell_at_this_structure_and_k_point_eV": 5.3, "nearest_and_most_shifted_atoms": {"columns": "atom, x, y and z (Å from the defect's middle), Bader charge (e), and initial-state shift (eV; O 1s, P 2p, Si 2p and Zr 3d) from its own site in the perfect crystal, or for one of the defect's own atoms from its reference", "rows": ["La1 0.000 0.000 -1.546 +2.23 –", "P2 0.000 0.000 1.547 +3.76 -0.46", "O3 1.232 0.000 0.643 -1.50 +0.60", "O4 -1.232 0.000 0.643 -1.50 +0.60", "O5 0.002 1.190 2.534 -1.49 +0.85", "O6 -0.002 -1.190 2.534 -1.49 +0.85", "O7 0.006 2.281 -1.141 -1.49 -0.49", "O8 -0.004 -2.280 -1.141 -1.49 -0.49", "O9 2.295 -0.008 -1.871 -1.49 -0.40", "O10 -2.295 0.007 -1.871 -1.49 -0.40", "O11 0.000 -1.293 -3.623 -1.50 -0.36", "O12 0.000 1.293 -3.623 -1.50 -0.36", "Zr13 0.000 0.000 4.512 +2.75 +0.15", "Si14 0.000 0.000 -4.591 +3.19 -0.25", "O15 -2.080 0.003 4.021 -1.48 +0.06", "O16 2.081 -0.003 4.021 -1.48 +0.06"]}, "references": {"P_Si(+1)": "One P lies on a 4-fold site of Si, with 4 O at 1.54 Å."}, "primitive_cell_Å": ["3.3114 3.3114 2.9940", "-3.3114 -3.3114 2.9940", "3.3114 -3.3114 -2.9940"], "supercell_matrix": [[-3, -2, -2], [2, 0, -1], [0, -1, 2]], "nearest_image_Å": 13.8}, "run_times": ["r²SCAN relaxation in VASP, with core levels and a triplet's single point, 2 runs (180 atoms): 1,321 to 1,688 s each on 16 vCPUs (AMD EPYC, Intel Xeon).", "r²SCAN relaxation of the perfect cell in VASP, with core levels (180 atoms): 726 s on 16 vCPUs (AMD EPYC).", "r²SCAN single point in VASP, and its Bader charges in critic2, 3 runs (180 atoms): 317 to 985 s each on 16 vCPUs (AMD EPYC, Intel Xeon).", "r²SCAN single points without a core hole and with each, in VASP, from a semilocal warm-up, 3 runs (180 atoms): 641 to 2,053 s each on 16 vCPUs (AMD EPYC).", "HSE06 single point without a core hole, in VASP, from a semilocal warm-up, 3 runs (180 atoms): 1,585 to 2,561 s each on 16 vCPUs (AMD EPYC, Intel Xeon).", "HSE06 single point with a core hole, in VASP, from a semilocal warm-up, 5 runs (180 atoms): 1,510 to 2,224 s each on 16 vCPUs (AMD EPYC).", "PBEsol single points without a core hole and with each, in VASP, from a semilocal warm-up, 3 runs (180 atoms): 291 to 838 s each on 16 vCPUs (AMD EPYC, Intel Xeon).", "PBEsol single point without a core hole, in VASP, from a semilocal warm-up (180 atoms): 254 s on 16 vCPUs (AMD EPYC)."]}